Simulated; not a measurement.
{"formula": "CrZn15", "space_group": "P-6m2", "property": "relaxed structure and formation energy", "method": {"name": "r²SCAN", "program": "dft", "known_error": "On magnetic metals in our tests, it missed measured formation enthalpies by 0.08 eV per atom and volumes by 2% on average. Its competing phases and elements may have used any of our builds. Put on one zero, their energies agreed within 0.13 meV per atom in nine of ten, but about one magnetic run in fifty ended in another state."}, "notes": ["A learned potential took the relaxation's first steps, and DFT finished it. No distortion of lower symmetry was looked for, except any that an order of spins or orbitals brings, so the crystal may be unstable against one.", "The hull is built from a list of measured and predicted phases of these elements, in the same method. Most of those were relaxed by a learned potential and then loosely by DFT, which in a few left the potential's cell as it was.", "In our tests the cohesive energies of 22 transition metals missed by 0.4 eV per atom on average, and a compound carries its elements' errors in proportion.", "The states at the Fermi level are averaged over about 0.1 eV.", "A label such as Zn1 counts that element's sites, in the structure's order.", "The formation energy is relative to antiferromagnetic bcc Cr and hcp Zn.", "Our list of phases has no other structure of this formula, so none was compared.", "r²SCAN puts the magnetic metals Cr, Fe and Co too low in energy beside many of their compounds, so one that has been made can seem unstable, most of all where that element is among its competing phases. In our tests, the formation energies of CoSb, Co₂P, Zr₂Co, HfCo₂, FeGe, FeSi and Cr₃Si lay about 0.1 to 0.2 eV per atom above measured ones, but those of Pt's alloys with Cr or Fe (CrPt₃, FePt, FePt₃ and Fe₃Pt) lay about as far below.", "r²SCAN can give a metal moments that are too large, or that the real one lacks, and can choose the wrong order."], "caution": "Some of these results are doubtful; see the notes after them.", "values": {"formation_energy_eV_per_atom": 0.001, "energy_above_hull_meV_per_atom": 22, "cohesive_energy_eV_per_atom": 1.6, "band_gap_eV": 0.0, "states_at_fermi_level_per_eV_per_atom": 0.22, "unenhanced_sommerfeld_coefficient_mJ_per_K2_per_mol_of_atoms": 0.52, "density_g_per_cm3": 7.59, "volume_Å3_per_atom": 14.12, "magnetic_order": "antiferromagnetic", "kind_of_order_is_decided_in_this_method": true, "net_moment_μB_per_formula_unit": 0.0, "dimensions_of_bonding": 3, "is_polar": false, "nearest_neighbours_Å": {"Zn–Zn": 2.67, "Cr–Zn": 2.69}, "neighbours": {"Cr": "12 Zn (6 at 2.69 and 6 at 2.74 Å) [anticuboctahedron]", "Zn1": "12 Zn (6 at 2.67 and 6 at 2.74 Å) [anticuboctahedron]", "Zn2": "12 Zn (3 at 2.68, 3 at 2.69 and 6 at 2.74 Å) [anticuboctahedron]", "Zn3": "10 Zn (6 at 2.69, 2 at 2.72 and 2 at 2.77 Å) and 2 Cr at 2.74 Å [anticuboctahedron]", "Zn4": "12 Zn (6 at 2.68, 4 at 2.74 and 2 at 2.75 Å) [anticuboctahedron]", "Zn5": "11 Zn at 2.67 to 2.75 Å and 1 Cr at 2.69 Å [anticuboctahedron]"}, "lowest_mixture_of_other_formulas": [{"formula": "Zn", "share_of_atoms": 0.812}, {"formula": "CrZn2", "space_group": "P6_3/mmc", "share_of_atoms": 0.188, "formation_energy_eV_per_atom": -0.114, "structure_is_by_analogy": true}], "energy_above_that_mixture_meV_per_atom": 22}, "structure": {"cell": {"a": 5.483, "c": 8.68}, "sites": [["Cr", "1a", 0, 0, 0], ["Zn", "1b", 0, 0, 0.5], ["Zn", "2h", "1/3", "2/3", 0.2499], ["Zn", "3j", 0.5015, 0.4985, 0], ["Zn", "3k", 0.4997, 0.5003, 0.5], ["Zn", "6n", 0.834, 0.166, 0.2516]], "relaxed_in": "r²SCAN", "before_relaxation": {"source": "a calculated one from the Alexandria database", "space_group": "P-6m2", "cell": {"a": 5.477, "c": 9.177}, "sites": [["Cr", "1a", 0, 0, 0], ["Zn", "1b", 0, 0, 0.5], ["Zn", "2h", "1/3", "2/3", 0.251], ["Zn", "3j", 0.5012, 0.4988, 0], ["Zn", "3k", 0.5005, 0.4995, 0.5], ["Zn", "6n", 0.8345, 0.1655, 0.2462]]}}, "notes_on_the_results": {"notes": ["The relaxed crystal is itself among the listed phases, one from Alexandria.", "A non-collinear magnetic order, of which none was calculated, is likely to be lower."]}, "run_times": {"relaxation_and_ground_state": ["The learned potential PET-OMat, first guess at the structure, which DFT may not use (16 atoms): 10 s on 4 vCPUs (AMD EPYC).", "r²SCAN single point, 3 runs (16 atoms, spin-polarised): from 19 s (48 k-points) to 33 s (240 k-points, light settings) on 4 vCPUs (AMD EPYC), summing to 82 s.", "r²SCAN single point, 8 runs (spin-polarised): from 15 s (16 atoms, 294 k-points, light settings) to 2.3 min (32 atoms, 504 k-points) on 16 vCPUs (AMD EPYC), summing to 5.3 min.", "r²SCAN relaxation, 4 runs (spin-polarised): from 22 s (16 atoms, 245 k-points, 5 steps) to 3.1 min (32 atoms, 504 k-points, 5 steps) on 16 vCPUs (AMD EPYC), summing to 5.5 min.", "r²SCAN single point with band energies (32 atoms, 504 k-points, bands at 120 k-points, spin-polarised): 4.7 min on 16 vCPUs (AMD EPYC).", "Together these used 4.2 vCPU-hours."]}}